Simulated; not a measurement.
{"formula": "Mn3Cl7F", "space_group": "Cm", "property": "band gap", "method": {"name": "HSE06, without phonons or spin–orbit coupling", "program": "dft", "known_error": "In our tests on 44 magnetic insulators of 3d metals, HSE06 missed the measured gap, mostly an edge of absorption, by 0.7 eV on average, and was usually too wide."}, "notes": ["The least direct gap is taken within one spin.", "HSE06 can hold up moments and open a false gap in a compound that is really a metal, as many with one d electron or a mixed valence are.", "Coordinates of k are in the reciprocal axes of the conventional cell.", "The remaining notes are on the crystal's structure and ground state.", "r²SCAN+U+rVV10 can choose the wrong magnetic order, or give one to a crystal that really has none."], "caution": "The crystal's structure or ground state is in some doubt; see the notes after the results.", "values": {"band_gap_eV": 0.99, "gap_type": "indirect", "valence_top_at": "Γ", "conduction_bottom_at": "zone-boundary point k = (1, 0, 0)", "least_direct_gap_eV": 1.23, "least_direct_gap_at": "zone-boundary point k = (1, 0, 0)", "sizes_of_the_largest_moments_within_atomic_spheres_μB": {"Mn": 4.21, "Cl": 0.12, "F": 0.11}}, "structure": {"cell": {"a": 12.038, "b": 7.02, "c": 7.942, "beta": 134.55}, "sites": [["Mn", "2a", 0, 0, 0], ["Mn", "4b", 0.2481, 0.2458, 0.0102], ["Cl", "2a", 0.4352, 0, 0.2336], ["Cl", "2a", 0.566, 0, 0.7902], ["Cl", "2a", 0.9604, 0, 0.272], ["Cl", "4b", 0.2113, 0.2494, 0.256], ["Cl", "4b", 0.2872, 0.2508, 0.7661], ["F", "2a", 0.0907, 0, 0.847]], "relaxed_in": "r²SCAN+U+rVV10 (U = 1.7 eV on Mn)", "starting_structure": "a calculated one from the Alexandria database"}, "ground_state": {"method": "r²SCAN+U+rVV10", "program": "dft", "energy_above_hull_meV_per_atom": 46, "band_gap_eV": 0.0, "magnetic_order": "ferromagnetic", "kind_of_order_is_decided_in_this_method": false}, "notes_on_the_results": {"notes": ["Both edges belong to the majority spin.", "The structure was relaxed as a metal's, since r²SCAN+U+rVV10 leaves it no gap.", "The remaining notes are on the crystal's structure and ground state.", "The magnetic order is undecided, since the lowest states are too close to rank with confidence.", "The gap depends on the order: in r²SCAN+U+rVV10 and on the same k-points, another state, with opposed spins and no net moment, has a gap of 0.50 eV.", "The crystal comes out as a metal with its U, which suits insulators: a U favours moments, and an order of charges or orbitals that would open a gap can be missed."]}, "run_times": {"this_property": ["HSE06 single point, 2 runs (11 atoms, 4×4×4 k-mesh, spin-polarised): 34 to 46 s each on 16 vCPUs.", "PBEsol+U single point, 2 runs (11 atoms, 16 k-points, spin-polarised): 13 s each on 4 vCPUs (Intel Xeon).", "PBEsol+U search for the lowest filling of the orbitals (11 atoms, 16 k-points, spin-polarised, light settings): 37 s on 4 vCPUs (Intel Xeon).", "HSE06 single point with band energies (11 atoms, 4×4×4 k-mesh, bands at 5 k-points, spin-polarised): 82 s on 16 vCPUs (Intel Xeon).", "Together these used 47 vCPU-minutes."]}}